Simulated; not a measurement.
{"formula": "CsTlBr4", "space_group": "P2_12_12_1", "property": "lattice thermal conductivity", "of": {"temperature_K": 600}, "method": {"name": "the phonons' Boltzmann equation with three-phonon, four-phonon and isotope scattering, and wave-like tunnelling between branches, on forces from r²SCAN+rVV10", "program": "The DFT code, phono3py 4.13 and FourPhonon 1.3, with our own scripts for the force constants", "known_error": "In our tests near 300 K, some in PBEsol, crystals that were too anharmonic for this method or had imaginary modes came out at 0.3 to 4 times the measured value."}, "notes": ["The crystal is taken as perfectly ordered, and any mixing of its elements on one kind of site, as in a solid solution, would usually lower the conductivity, and greatly if their masses differ widely.", "An element's sites are numbered in the order in which the structure lists them.", "Wavevectors q are in the reciprocal axes of the conventional cell.", "The vibrations are calculated without spin–orbit coupling, which can shift them with such heavy atoms.", "The remaining notes are on the crystal's structure and ground state.", "The gap of a halide in r²SCAN+rVV10 is typically 25 to 35% too narrow, by our tests."], "caution": "Some of these results are doubtful; see the notes after them.", "structure": {"cell": {"a": 6.71, "b": 7.519, "c": 17.479}, "sites": [["Cs", "4a", 0.0909, 0.0413, 0.3674], ["Tl", "4a", 0.0826, 0.033, 0.6308], ["Br", "4a", 0.042, 0.0371, 0.1575], ["Br", "4a", 0.0815, 0.3022, 0.9574], ["Br", "4a", 0.0808, 0.6046, 0.7382], ["Br", "4a", 0.0891, 0.3263, 0.5507]], "relaxed_in": "r²SCAN+rVV10", "starting_structure": "a calculated one from the Materials Project"}, "values": {"conductivity_W_per_m_K": null}, "ground_state": {"method": "r²SCAN+rVV10", "program": "dft", "energy_above_hull_meV_per_atom": 4, "magnetic_order": "none"}, "notes_on_the_results": {"notes": ["The conductivity isn't settled, since in displacements as large as thermal motion's at 600 K the cubic forces are 38.4% of the harmonic ones, and we trust force constants of the lattice at rest only up to 30%. The fitted force constants give no imaginary phonon.", "Its phonons' widths are on average 23.4% of their frequencies, counting none as over 100%, where we trust this perturbation theory only up to 8%. Without four-phonon scattering, whose calculated rates are unsure once they are so high, the mean width would be 11.0%. The solution itself came to 0.15 W/(m K), as a mean over directions. That and the figures below may be far off, and count as no values. In our tests, crystals that were too anharmonic mostly came out at 0.4 to 0.9 times their measured conductivities, but CuI at 4 times. The force constants were fitted to the forces in 70 randomly displaced supercells, with Born charges found by perturbation theory with r²SCAN.", "By direction, the solution came to 0.15 W/(m K) along a, 0.15 along b and 0.15 along c.", "The heat capacity is 1.12 MJ/(m³ K). In displacements as large as classical thermal motion's, the cubic forces are 38% of the harmonic ones. The strongest bonds set that figure, which says little of a loosely held atom. Over all the modes, most of which carry little heat, the phonons' widths are on average 23.4% of their frequencies, and would be 11.0% without four-phonon scattering. Four-phonon collisions make 31% of the scattering of those that carry the heat.", "Half of the heat is carried by phonons below 15 cm⁻¹, and nine tenths below 39, in a spectrum that reaches 209 and whose widest gap runs from 93 to 171. Half is carried by free paths of over 2.2 nm, in modes that hold 0.62% of the heat capacity. Half is carried by phonons that are faster than 0.95 km/s, and half by those that live longer than 2.0 ps. These medians follow whichever modes still carry the heat, so more scattering can raise them.", "By frequency, in steps of 10 cm⁻¹ from zero, the shares of the heat are 28, 44, 15, 3, 3, 2 and 1%, with 4% above 70. By branch, counted from the lowest at each wavevector, the first 6 carry 22, 23, 13, 7, 14 and 2%, and the other 66 together 19%.", "These are the 8 modes with the largest shares of the heat on this mesh of 243 wavevectors, each with its number of equivalent wavevectors, its frequency, speed and lifetime, and their joint share: branch 3 at q = (0, 1/9, 0), ×2, 10 cm⁻¹, 2.0 km/s, 7.0 ps, 4.1%; branch 5 at q = (0, 0, 1/3), ×2, 13 cm⁻¹, 1.9 km/s, 3.7 ps, 3.2%; branch 2 at q = (0, 1/9, 1/3), ×4, 10 cm⁻¹, 1.2 km/s, 6.2 ps, 3.2%; branch 5 at q = (0, 1/9, 1/3), ×4, 15 cm⁻¹, 1.7 km/s, 2.9 ps, 3.0%; branch 3 at q = (1/9, 0, 0), ×2, 10 cm⁻¹, 1.8 km/s, 4.4 ps, 2.5%; branch 5 at q = (1/9, 1/9, 1/3), ×8, 18 cm⁻¹, 1.5 km/s, 1.8 ps, 2.5%; branch 2 at q = (0, 1/9, 0), ×2, 5 cm⁻¹, 1.0 km/s, 15 ps, 2.4%; branch 2 at q = (1/9, 1/9, 1/3), ×8, 11 cm⁻¹, 1.1 km/s, 3.0 ps, 2.1%. The modes nearest Γ also stand for the longer waves that the mesh misses, so their shares, and those of the lowest frequencies, depend on the mesh. The four-phonon rates are sampled at random, so the lifetime and share of a mode that is scattered mostly that way can be far off.", "It would be 16% higher without four-phonon scattering, the same with one isotope of each element, and the same by relaxation times, which treat every collision as resisting the flow. Tunnelling between modes gives 75% of it, or 0.11 W/(m K), which is left out of the shares of the heat above. Our own correction for the longest sound waves, which phono3py's mesh samples poorly, gives 4% of the conductivity. In grains of 100 nm, whose walls scatter every phonon, it is 0.15 W/(m K), or 100% as much. That includes 0.11 W/(m K) of tunnelling, which was calculated again with the walls' scattering added to the modes' widths. Of the heat in those grains, tunnelling aside, half is carried below 15 cm⁻¹ and nine tenths below 40, and the lowest three branches carry 58%. With tunnelling, the conductivity within such a grain is 0.15 W/(m K) along a, 0.15 along b and 0.15 along c. Tunnelling isn't calculated again for the mean values without four-phonon scattering and with one isotope of each element, but is held at 0.11 W/(m K).", "By the fitted force constants, the lowest optical mode at Γ is 15 cm⁻¹, moving the atoms mostly along b, with 39% of its kinetic energy on Br (14% on Br4 and 13% on Br2), 39% on Tl and 22% on Cs; and the lowest mode of the waves that double the cell, at q = (0, 0, 1/2), is 9 cm⁻¹, with 47% of its kinetic energy on Br (14% on Br1 and 12% on Br4), 33% on Tl and 20% on Cs. Under 40 cm⁻¹ the fit can be off by tens of cm⁻¹, and can hide a weak instability. A mode can be low because its atoms are heavy, so these shares needn't show which atom is held most loosely.", "At 600 K its phonons are strongly damped. Heat then also shifts their frequencies, which is left out, and can change the value by a third or more.", "A separate calculation of its harmonic spectrum, by frozen waves, found no imaginary mode at its own wavevectors."]}, "run_times": {"this_property": ["Drawing of randomly displaced supercells: 2 s on 4 vCPUs (AMD EPYC).", "r²SCAN+rVV10 single point, 74 runs: from 9 s (72 atoms, 2 k-points) to 48 s (120 atoms, 3 k-points) on 16 vCPUs (AMD EPYC), summing to 23 min.", "r²SCAN DFPT permittivity and Born charges with their ground state (24 atoms, 18 k-points, further k-points of its own for the field's response): 30 s on 16 vCPUs (AMD EPYC).", "phono3py and FourPhonon, phonon Boltzmann transport with three-phonon scattering and randomly sampled four-phonon processes, after a fit of force constants to given forces (24 atoms, 243 three-phonon q-points): 12 min on 16 vCPUs (AMD EPYC).", "Together these used 9.5 vCPU-hours."]}}